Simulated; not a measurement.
{"formula": "C26H22O10", "space_group": "P-1", "property": "refractive index and optical absorption", "method": {"name": "r²SCAN+rVV10 by independent particles, moved to HSE06's gap, without excitons, local fields, phonons or spin–orbit coupling", "program": "dft", "known_error": "In our tests on three crystals of molecules or rare-gas atoms the refractive index was 6 to 9% too high, partly because their relaxed cells are denser than the measured ones."}, "notes": ["Local fields, which are strong in a molecule or a molecular ion, would lower the index most along its bonds, and can halve the birefringence, though they hardly changed a carbonate's.", "The onsets rest on HSE06's gap, which is too narrow in such crystals, and leave out excitons, which lower a real edge and so take back much of that error, or reverse it. In our two tests, that gap lay 0.3 and 0.4 eV above the measured edge of absorption.", "Coordinates of k are in the reciprocal axes of the conventional cell.", "The remaining notes are on the crystal's structure and ground state.", "In a crystal of molecules, the gap in r²SCAN+rVV10 was typically 35 to 45% narrower than by G₀W₀ in our tests."], "values": {"refractive_index_at_long_wavelengths": 1.73, "electronic_permittivity": 3.0, "refractive_index_at_589_nm": 1.78, "refractive_index_at_589_nm_by_polarisation": {"at 53° from b": 1.66, "at 40° from c": 1.77, "at 37° from b": 1.89}, "birefringence_at_long_wavelengths": 0.212, "birefringence_at_589_nm": 0.235, "abbe_number": 21, "onset_of_direct_absorption_at_1_per_μm_eV": 3.76, "onset_above_band_gap_eV": 0.02, "onset_of_direct_absorption_at_10_per_μm_eV": 4.53, "direct_absorption_at_589_nm_per_μm": 0, "efficiency_of_an_ideal_solar_cell_0.5_μm_thick_by_direct_absorption_percent": 0.3}, "structure": {"cell": {"a": 5.47, "b": 9.618, "c": 11.114, "alpha": 78.72, "beta": 77.08, "gamma": 81.35}, "sites": [["C", "2i", 0.0082, 0.3709, 0.0808], ["C", "2i", 0.0843, 0.0059, 0.6955], ["C", "2i", 0.1124, 0.1941, 0.8049], ["C", "2i", 0.1219, 0.6117, 0.0159], ["C", "2i", 0.1304, 0.8228, 0.1244], ["C", "2i", 0.1307, 0.4808, 0.0971], ["C", "2i", 0.1585, 0.0106, 0.2348], ["C", "2i", 0.1715, 0.6644, 0.4553], ["C", "2i", 0.2189, 0.1082, 0.7154], ["C", "2i", 0.2474, 0.7372, 0.0249], ["C", "2i", 0.2646, 0.9259, 0.1447], ["C", "2i", 0.2839, 0.4543, 0.1951], ["C", "2i", 0.3185, 0.6337, 0.5568], ["H", "2i", 0.0204, 0.2693, 0.1426], ["H", "2i", -0.0081, 0.7255, 0.4879], ["H", "2i", 0.1308, 0.5673, 0.4311], ["H", "2i", 0.1694, 0.9388, 0.6258], ["H", "2i", 0.2192, 0.2723, 0.8216], ["H", "2i", 0.2651, 0.0898, 0.2495], ["H", "2i", 0.2712, 0.7299, 0.3731], ["H", "2i", 0.3696, 0.3207, 0.3358], ["H", "2i", 0.4064, 0.1214, 0.6601], ["H", "2i", 0.3973, 0.4961, 0.6968], ["H", "2i", 0.4531, 0.9378, 0.0903], ["O", "2i", 0.238, 0.3415, 0.2806], ["O", "2i", 0.2984, 0.5077, 0.628], ["O", "2i", 0.4418, 0.5337, 0.1944], ["O", "2i", 0.4304, 0.7708, 0.9446], ["O", "2i", 0.4465, 0.7207, 0.5734]], "relaxed_in": "r²SCAN+rVV10", "starting_structure": "a measured one from the Crystallography Open Database"}, "ground_state": {"method": "r²SCAN+rVV10", "program": "dft", "energy_above_hull_meV_per_atom": 191, "magnetic_order": "none"}, "notes_on_the_results": {"notes": ["Every transition is moved up by 0.97 eV, which makes the least direct gap 3.76 eV, as in HSE06. The band gap in HSE06 is 3.74 eV, and without phonons nothing is absorbed between the two.", "The transition across r²SCAN+rVV10's least direct gap, at the zone-boundary point k = (0.5, 0.5, 0.5), is weak: its Kane energy 2|p|²/m is 0.12 eV, as a mean over polarisations. The first transition at that point whose mean Kane energy is 1 eV or more lies 1.01 eV higher.", "Some polarisation reaches 1 per μm at 3.76 eV, and each has done so by 4.35 eV. But they don't all reach it at once until 4.74 eV.", "Up to 11 eV, the mean ε₂, smoothed by 0.1 eV, has 5 peaks, of which the lowest in energy and the most prominent are 0.37 at 4.0 eV, 5.5 at 5.1 eV, 3.9 at 6.4 eV and 1.8 at 8.1 eV.", "The remaining notes are on the crystal's structure and ground state.", "Its volume ends 9% smaller than in the measured structure from which it began. The calculation leaves out thermal and zero-point expansion."]}, "run_times": {"this_property": ["HSE06 single point with band energies (58 atoms, 20 k-points, bands at 6 k-points): 31 s on 32 vCPUs (AMD EPYC).", "r²SCAN+rVV10 single point with independent-particle optics (58 atoms, 36 k-points, 18-point k-mesh for the optics, 230 bands, k·p interpolation between the k-points): 38 s on 16 vCPUs (AMD EPYC).", "r²SCAN+rVV10 single point with independent-particle optics (58 atoms, 36 k-points, 1 k-point for the optics, 81 empty bands): 31 s on 16 vCPUs (AMD EPYC).", "Together these used 35 vCPU-minutes."]}}